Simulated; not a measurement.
{"formula": "C2H3AgN6O2", "space_group": "P2_1/c", "property": "Bader charges", "method": {"name": "r²SCAN+rVV10, with Bader's analysis of the density", "program": "our DFT code", "known_error": "In our tests on over 100 crystals, our DFT code's and VASP's mean charges of an element differed by 0.01 e in the median, and by about 0.3 e at most, in perchlorates, where our DFT code's match a calculation with all the electrons."}, "notes": ["Sites are numbered by element in the order of the structure's list, and are given only where an element's atoms differ by 0.05 e or more.", "A Bader charge is not an oxidation state: in a salt it's usually smaller, and in an alloy it also counts how the atoms share the space.", "Our own script averages the atoms' charges, and gives any maximum of the density on a bond between two like atoms of a non-metal or metalloid to those atoms.", "The remaining notes are on the crystal's structure and ground state.", "r²SCAN+rVV10 puts Cu's and Ag's filled d levels too high, so such a compound's gap is typically 0.6 to 1.1 eV too narrow, and can close."], "values": {"mean_charges_e": {"Ag": 0.71, "C": 0.95, "O": -0.56, "N": -0.29, "H": 0.09}, "charges_of_unlike_sites_e": {"C1": 1.58, "C2": 0.32, "N1": -0.7, "N2": -0.12, "N3": 0.62, "N4": -0.06, "N5": -0.65, "N6": -0.85}, "mean_basin_volumes_Å3": {"Ag": 18.0, "C": 6.9, "O": 12.8, "N": 10.3, "H": 5.5}}, "structure": {"cell": {"a": 10.647, "b": 8.397, "c": 6.208, "beta": 102.26}, "sites": [["Ag", "4e", 0.0357, 0.0558, 0.2248], ["C", "4e", 0.2555, 0.5065, 0.237], ["C", "4e", 0.483, 0.088, 0.7548], ["O", "4e", 0.0952, 0.737, 0.0712], ["O", "4e", 0.2358, 0.5891, 0.7356], ["N", "4e", 0.1437, 0.0701, 0.7264], ["N", "4e", 0.1731, 0.2271, 0.7401], ["N", "4e", 0.2045, 0.7304, 0.686], ["N", "4e", 0.2942, 0.2502, 0.7546], ["N", "4e", 0.2921, 0.6607, 0.2575], ["N", "4e", 0.3476, 0.1064, 0.7533], ["H", "4e", 0.4592, 0.65, 0.6044], ["H", "4e", 0.5058, 0.5382, 0.2641], ["H", "4e", 0.5035, 0.1373, 0.604]], "relaxed_in": "r²SCAN+rVV10", "starting_structure": "a measured one from the Crystallography Open Database"}, "ground_state": {"method": "r²SCAN+rVV10", "program": "our DFT code", "energy_above_hull_meV_per_atom": 533, "magnetic_order": "none"}, "run_times": {"this_property": ["Our DFT code, r²SCAN+rVV10 single point with Bader charges (56 atoms, 72 k-points): 38 s on 16 vCPUs (AMD EPYC)."]}}